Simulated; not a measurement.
{"formula": "SeICl", "space_group": "P1", "property": "spin–orbit splittings at the band edges", "method": {"name": "r²SCAN with spin–orbit coupling", "program": "dft", "known_error": "In our tests on 11 semiconductors with no atom heavier than tellurium, r²SCAN's split-off energies were typically 5% under the measured ones (in Carrier and Wei, arXiv:cond-mat/0403409), while its gaps are usually too narrow, and its spin splittings have had only one test against measurement (Sakano et al., arXiv:1205.3005)."}, "notes": ["The bands, and so the gap, were made self-consistent with spin–orbit coupling, with no atom moved.", "Coordinates of k are in the reciprocal axes of the conventional cell."], "caution": "The crystal's structure or ground state is in some doubt; see the notes after the results.", "structure": {"cell": {"a": 5.619, "b": 6.479, "c": 5.993, "alpha": 81.5, "beta": 86.54, "gamma": 86.28}, "sites": [["Se", "1a", 0, 0, 0], ["Se", "1a", 0.1476, 0.3192, 0.0653], ["I", "1a", 0.239, 0.5446, 0.6745], ["I", "1a", 0.7592, 0.5326, 0.1685], ["Cl", "1a", 0.3658, 0.811, 0.2798], ["Cl", "1a", 0.7169, 0.1221, 0.769]], "relaxed_in": "r²SCAN+rVV10", "starting_structure": "a calculated one from the Open Quantum Materials Database"}, "values": {"r²SCAN_gap_without_the_coupling_eV": 1.09, "r²SCAN_gap_with_the_coupling_eV": 1.12, "valence_top_at": "near k = (−0.04, 0.49, 0.01)", "conduction_bottom_at": "near k = (0.38, −0.16, 0.36)", "valence_spin_splitting_meV": 41, "valence_spin_splitting_coefficient_α_eV_Å": 0.45, "conduction_spin_splitting_meV": 36}, "ground_state": {"method": "r²SCAN+rVV10", "program": "dft", "energy_above_hull_meV_per_atom": 50, "magnetic_order": "none"}, "notes_on_the_results": {"notes": ["Without the coupling, neither edge is a threefold level that lies clear of the other bands, so no split-off energy is given.", "Spins at the valence edge: the band's two branches lie 41 meV apart. The edge lies 0.050 Å⁻¹ from the zone-boundary point k = (0, 0.5, 0), where time reversal makes them meet, and 12 meV higher than the band there. Near that point they part by 2αk, with a linear coefficient α of 0.45 eV Å roughly along [3 1 −3], 0.22 roughly along [3 −3 2], and next to nothing at right angles to both. The spins mix Rashba's pattern with a radial one. Their component along any one axis makes up at most 80% of their squared length, with each direction of k weighted by its splitting squared. Rashba's pattern makes up 78% of the spins' squared length, with the same weights.", "Spins at the conduction edge: the band's two branches lie 36 meV apart, with their spins roughly along [1 1 −3]. The edge is a valley away from the k-points at which time reversal makes them meet, so it has no linear coefficient. Of such points the band comes nearest to the edge at the zone-boundary point k = (0.5, 0, 0.5), 2.9 meV higher, near which its branches part by 2αk, with α of 0.28 eV Å roughly along [2 2 −3], 0.09 roughly along [1 1 2], and next to nothing at right angles to both.", "The remaining notes are on the crystal's structure and ground state.", "At its size, the gap in r²SCAN+rVV10 is typically 20 to 40% too narrow, by our tests, and can be under half the real one."]}, "run_times": {"this_property": ["r²SCAN single point, 2 runs (6 atoms): 10 s (48 k-points) and 28 s (192 k-points) on 4 vCPUs (Intel Xeon).", "r²SCAN single point with band energies (6 atoms, 48 k-points, bands at 176 k-points): 15 s on 16 vCPUs (Intel Xeon).", "r²SCAN single point with band energies, 3 runs (6 atoms, 48 k-points): from 13 s (bands at 15 k-points) to 23 s (bands at 47 k-points) on 4 vCPUs (Intel Xeon), summing to 52 s.", "r²SCAN+SOC single point with band energies (6 atoms, 48 k-points, with a search for the band edges over many further k-points): 54 s on 16 vCPUs (Intel Xeon).", "Together these used 24 vCPU-minutes."]}}